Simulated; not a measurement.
{"title": "Ligand's removal by adsorbed hydrogen, on bare Mo(110): first C₂H₆ dissociates at a bond to H; and in this step the two parts join again and leave", "sort": "ligand's removal by adsorbed hydrogen", "process": "Steps of this sort occur in the reducing step of a metal's deposition. These molecules and this surface are one of many combinations that were calculated for comparison, and need not be a working process.", "equation": "Et* + H* → C₂H₆", "notation": "A star marks what is bound to the surface.", "surface": "bare Mo(110), carrying the product of C₂H₆ → Et* + H*", "molecules": ["C₂H₆, ethane"], "series": [{"series": "on several surfaces: first C₂H₆ dissociates at a bond to H; and in this step the two parts join again and leave", "what_changes": "the surface", "here": "bare Mo(110)"}, {"series": "on bare Mo(110): first HL dissociates at a bond to H; and in this step the two parts join again and leave", "what_changes": "the ligand L", "here": "Et"}], "method": {"slab": "The slab was cut from the bulk crystal, with 4 atomic layers. The lowest 2 are held at the bulk's places. The cell has r²SCAN+rVV10's own lattice constants. For this record DFT relaxed all but the 32 held atoms of the slab's 72 (Mo₆₄C₂H₆), in a periodic cell of 10.89 by 10.89 Å at 109° (1.12 nm²) that is 25 Å high.", "dft": "Plane-wave PAW DFT in our DFT code, with a cutoff of 510 eV (around which the plane waves fade out), a 3×3 mesh of k-points centred on Γ, Gaussian smearing of 0.2 eV and a dipole correction. Each gas is one molecule in a box, at the same cutoff. Structures were converged on r²SCAN+rVV10's own forces, to 0.03 eV/Å unless a doubt says otherwise, by our optimiser, in which a learned potential only chooses the next point. Each energy is then a single point with a search for lower electronic states, magnetic ones included. The values in rev-vdW-DF2 and RPBE are such single points on r²SCAN+rVV10's structures, and not those methods' own minima or saddles. RPBE has no dispersion term, so can put a state that dispersion binds, as it does a large adsorbed molecule, far too high.", "search": "Paths were searched with the potential PET-MAD (PET-MAD-S 1.6, learned from r²SCAN without spin), with D3(BJ) added. From 1 choice of reacting atoms it relaxed 189 poses with the bonds half made, tried to climb from 1 of them to saddles, and drove the bonds from 20 other starts, and found 20 paths, repeats included. A second learned potential made 114 further searches for saddles. The path that is given began as the second potential's proposal. 4 of the lowest paths were then tried in DFT. The record gives one that runs downhill from the gas if there is one, and otherwise the lowest, preferring those without side reactions. Each saddle has a negative curvature in DFT, and was followed down on both sides. A lower path, or another reaction altogether, may exist.", "zero_point_terms": "They are harmonic, from the vibrations of 13 atoms at and around the reacting bonds, with all the others held. Each is for r²SCAN+rVV10's own states, and needn't suit a method whose value is between others.", "warnings": "The optimiser's points go through the program's interface for dynamics, which can warn of a trajectory's energy whenever the search jumps to an unrelated structure. A real change of electronic state at a given structure shows against its single point, and is then listed as a doubt."}, "known_errors": ["Too few measurements were found to check this sort of step. Against the barrier to H₂'s desorption from Cu(111), derived from experiments, r²SCAN+rVV10 was 0.10 eV too high (11% of its size). On the same structures the error was 0.01 eV (1%) in rev-vdW-DF2, 0.01 eV (1%) in RPBE.", "In 97 random steps of this kind, searched with one potential, a second search with twice the tries found a path more than 0.1 eV lower, or one with no barrier, in 16, where barriers averaged 0.9 eV. Three slower ones hadn't ended, and neither search can find a mechanism that wasn't among its routes.", "On our structures, mostly of non-metals, VASP's single points repeated 133 of r²SCAN+rVV10's barriers to 0.008 eV on average (1% of their mean size), and 159 reaction energies to 0.012 eV (1%). A finer k-mesh moved such values by under 0.01 eV on average (under 1%), and by 0.17 eV at most.", "Energies are electronic ones, extrapolated to no smearing, with no zero-point, thermal or entropy terms and no spin–orbit coupling. They hold for this slab and coverage, and the slab's size wasn't varied for this case."], "reacting_bonds": {"site_and_mechanism": "from neighbouring sites", "bonds_to_form": ["H67–C65"], "bonds_free_to_break_or_stay": ["H67–Mo52", "H67–Mo53", "H67–Mo56", "C65–Mo51", "C65–Mo52", "C65–Mo63", "C66–Mo51"]}, "outcome": "One saddle was found on the path.", "values": [{"quantity": "barrier", "definition": "The energy of the saddle less that of the surface before the step. The path itself starts 0.37 eV above the latter, and no barrier between those two was calculated.", "eV": {"r²SCAN+rVV10": 1.53, "rev-vdW-DF2": 1.4, "RPBE": 1.19}, "agreement": "The slab's 2 methods with dispersion span 0.13 eV, or 8% of r²SCAN+rVV10's value.", "zero_point_term_to_add_eV": {"r²SCAN+rVV10": 0.0}}, {"quantity": "reverse barrier", "definition": "The energy of the saddle less that of the path's end.", "eV": {"r²SCAN+rVV10": 0.63, "rev-vdW-DF2": 0.64, "RPBE": 0.87}, "agreement": "The slab's 2 methods with dispersion span 0.01 eV, or 2% of r²SCAN+rVV10's value.", "zero_point_term_to_add_eV": {"r²SCAN+rVV10": -0.16}}, {"quantity": "reaction energy", "definition": "The energy of the products apart less that of the surface before the step. It's negative where the step releases energy. The surface after was relaxed from this path's end, and may not be in its lowest form.", "eV": {"r²SCAN+rVV10": 1.23, "rev-vdW-DF2": 1.0, "RPBE": 0.05}, "agreement": "The slab's 2 methods with dispersion agree on the sign, and span 0.23 eV, or 19% of r²SCAN+rVV10's value. RPBE, without dispersion, has the same sign as r²SCAN+rVV10.", "zero_point_term_to_add_eV": {"r²SCAN+rVV10": 0.16}}, {"quantity": "reaction energy before anything leaves", "definition": "The energy of the path's end less that of the surface before the step.", "eV": {"r²SCAN+rVV10": 0.9, "rev-vdW-DF2": 0.76, "RPBE": 0.32}, "agreement": "The slab's 2 methods with dispersion agree on the sign, and span 0.14 eV, or 16% of r²SCAN+rVV10's value. RPBE, without dispersion, has the same sign as r²SCAN+rVV10.", "zero_point_term_to_add_eV": {"r²SCAN+rVV10": 0.15}}, {"quantity": "desorption energy of what leaves", "definition": "The energy of the products apart less that of the path's end. It includes the surface's relaxation afterwards, and no barrier to it was searched for.", "eV": {"r²SCAN+rVV10": 0.32, "rev-vdW-DF2": 0.24, "RPBE": -0.27}, "agreement": "The slab's 2 methods with dispersion agree on the sign, and span 0.08 eV, or 25% of r²SCAN+rVV10's value. RPBE, without dispersion, has the opposite sign to r²SCAN+rVV10.", "zero_point_term_to_add_eV": {"r²SCAN+rVV10": 0.01}}], "rate_constants": {"about": "log₁₀ of rates in s⁻¹ over one saddle at one site, by harmonic transition-state theory. Each takes its method's energies, and r²SCAN+rVV10's quantum vibrations of the atoms that the zero-point terms cover, with those under 50 cm⁻¹ raised to that. The spread is that of the methods with dispersion. It isn't the whole error, since tunnelling, other paths, anharmonic motion and the other atoms' entropy are left out. None is given where a barrier is too low for the theory, or from a molecule that the method binds by under 3kT. They haven't been checked against measurements, and aren't rates of growth or etching.", "tables": [{"of": "From the surface before the step over the saddle.", "rates": [{"celsius": 100, "log10_per_second": {"r²SCAN+rVV10": -7.1, "rev-vdW-DF2": -5.2, "RPBE": -2.4}, "spread_in_decades": 1.9}, {"celsius": 200, "log10_per_second": {"r²SCAN+rVV10": -2.5, "rev-vdW-DF2": -1.1, "RPBE": 1.1}, "spread_in_decades": 1.4}, {"celsius": 300, "log10_per_second": {"r²SCAN+rVV10": 0.4, "rev-vdW-DF2": 1.6, "RPBE": 3.4}, "spread_in_decades": 1.2}, {"celsius": 400, "log10_per_second": {"r²SCAN+rVV10": 2.5, "rev-vdW-DF2": 3.5, "RPBE": 5.1}, "spread_in_decades": 1.0}]}, {"of": "Backwards from the path's end over the saddle. The molecule can desorb instead, so this doesn't rank gases by how readily they react.", "rates": [{"celsius": 100, "log10_per_second": {"r²SCAN+rVV10": 5.3, "rev-vdW-DF2": 5.2, "RPBE": null}, "spread_in_decades": 0.1}, {"celsius": 200, "log10_per_second": {"r²SCAN+rVV10": 6.6, "rev-vdW-DF2": 6.6, "RPBE": null}, "spread_in_decades": 0.0}, {"celsius": 300, "log10_per_second": {"r²SCAN+rVV10": 7.5, "rev-vdW-DF2": 7.5, "RPBE": null}, "spread_in_decades": 0.0}, {"celsius": 400, "log10_per_second": {"r²SCAN+rVV10": 8.2, "rev-vdW-DF2": 8.1, "RPBE": null}, "spread_in_decades": 0.1}]}]}, "notes": ["A separate search over sites and conformers found no product of this equation alone that lies more than 0.05 eV below this path's."], "states": {"about": "All of these are r²SCAN+rVV10's, unless a key names another method. An atom's number is its place in the cell, and a bonded neighbour is any atom within about 1.3 times the sum of the covalent radii, which at a saddle can be a mere contact. Energies count from the surface before the step, with any arriving gas far away. An imaginary wavenumber is from DFT's curvature along a direction that the optimiser's model gave, so its size is a lower limit. Where a molecule has no bound empty level, its LUMO is a state of its box. A d band's centre is taken from 10 eV below the Fermi level to 5 eV above. The dipole is the whole cell's, and is positive where its positive end is on top.", "in_order": [{"state": "the surface before the step", "is": "a minimum", "energy_eV": 0.0, "lengths_Å": {"H67–C65": 3.24, "H67–Mo52": 2.01, "H67–Mo53": 2.02, "H67–Mo56": 1.94, "C65–Mo51": 2.26, "C65–Mo52": 2.47, "C65–Mo63": 2.45, "C66–Mo51": 2.52}, "bonded_neighbours_Å": {"Mo51": "H71 2.05, C65 2.26, C66 2.52, 10 Mo at 2.72 to 3.17", "Mo52": "H67 2.01, H68 2.16, C65 2.47, 10 Mo at 2.69 to 3.15", "Mo53": "H67 2.02, 10 Mo at 2.66 to 3.15", "Mo56": "H67 1.94, 10 Mo at 2.62 to 3.17", "Mo63": "H69 2.16, C65 2.45, 10 Mo at 2.65 to 3.18", "C65": "H68 1.12, H69 1.12, C66 1.52, Mo51 2.26, Mo63 2.45, Mo52 2.47", "C66": "H72 1.09, H70 1.09, H71 1.15, C65 1.52, Mo51 2.52", "H67": "Mo56 1.94, Mo52 2.01, Mo53 2.02"}, "bader_charges_e": {"Mo51": 0.26, "Mo52": 0.26, "Mo53": 0.09, "Mo56": 0.12, "Mo63": 0.11, "C65": -0.46, "C66": -0.03, "H67": -0.5}, "work_function_eV": 4.16, "d_band_centres_from_the_fermi_level_eV": {"Mo51": -0.47, "Mo52": -0.54, "Mo53": -0.45, "Mo56": -0.45, "Mo63": -0.43}, "dipole_e_Å": 0.43}, {"state": "the path's start", "is": "a minimum", "energy_eV": 0.37, "lengths_Å": {"H67–C65": 2.53, "H67–Mo52": 1.98, "H67–Mo53": 3.61, "H67–Mo56": 1.92, "C65–Mo51": 2.29, "C65–Mo52": 3.08, "C65–Mo63": 2.41, "C66–Mo51": 2.51}, "other_bonds_since_the_reactants": "Mo51–H67 formed, and Mo52–H68 parted"}, {"state": "the saddle", "is": "a saddle", "energy_eV": 1.53, "lengths_Å": {"H67–C65": 1.51, "H67–Mo52": 1.97, "H67–Mo53": 3.76, "H67–Mo56": 2.12, "C65–Mo51": 2.56, "C65–Mo52": 2.56, "C65–Mo63": 3.4, "C66–Mo51": 3.54}, "angles_deg": {"Mo52–H67–C65": 94, "Mo53–H67–C65": 122, "Mo56–H67–C65": 163, "Mo51–C65–H67": 49, "Mo52–C65–H67": 50, "Mo63–C65–H67": 91}, "imaginary_wavenumber_per_cm": 944, "bonded_neighbours_Å": {"Mo51": "H67 1.94, C65 2.56, 10 Mo at 2.69 to 3.17", "Mo52": "H67 1.97, C65 2.56, 10 Mo at 2.68 to 3.18", "Mo53": "10 Mo at 2.65 to 3.18", "Mo56": "H67 2.12, 10 Mo at 2.61 to 3.16", "Mo63": "10 Mo at 2.59 to 3.14", "C65": "H69 1.10, H68 1.11, C66 1.52, Mo52 2.56, Mo51 2.56", "C66": "H71 1.09, H70 1.09, H72 1.09, C65 1.52", "H67": "Mo51 1.94, Mo52 1.97, Mo56 2.12"}, "bader_charges_e": {"Mo51": 0.16, "Mo52": 0.15, "Mo53": -0.06, "Mo56": 0.02, "Mo63": -0.04, "C65": -0.29, "C66": 0.05, "H67": -0.22}, "work_function_eV": 4.3, "dipole_e_Å": 0.34, "other_bonds_since_the_reactants": "Mo51–H71 and Mo63–H69 parted"}, {"state": "the path's end", "is": "a minimum", "energy_eV": 0.9, "lengths_Å": {"H67–C65": 1.12, "H67–Mo52": 2.29, "H67–Mo53": 3.92, "H67–Mo56": 3.03, "C65–Mo51": 4.03, "C65–Mo52": 2.83, "C65–Mo63": 4.37, "C66–Mo51": 5.21}, "bonded_neighbours_Å": {"Mo51": "10 Mo at 2.63 to 3.17", "Mo52": "10 Mo at 2.71 to 3.16", "Mo53": "10 Mo at 2.63 to 3.15", "Mo56": "10 Mo at 2.63 to 3.17", "Mo63": "10 Mo at 2.63 to 3.16", "C65": "H69 1.09, H68 1.10, H67 1.12, C66 1.52", "C66": "H72 1.09, H71 1.09, H70 1.09, C65 1.52", "H67": "C65 1.12"}, "bader_charges_e": {"Mo51": -0.06, "Mo52": 0.05, "Mo53": -0.06, "Mo56": -0.06, "Mo63": -0.07, "C65": -0.02, "C66": 0.05, "H67": -0.06}, "work_function_eV": 4.3, "dipole_e_Å": 0.35, "other_bonds_since_the_reactants": "Mo51–H71 and Mo63–H69 parted"}, {"state": "the surface after the step", "is": "a minimum", "bonded_neighbours_Å": {"Mo51": "10 Mo at 2.65 to 3.14", "Mo52": "10 Mo at 2.65 to 3.14", "Mo53": "10 Mo at 2.65 to 3.14", "Mo56": "10 Mo at 2.65 to 3.14", "Mo63": "10 Mo at 2.65 to 3.14"}, "bader_charges_e": {"Mo51": -0.07, "Mo52": -0.07, "Mo53": -0.07, "Mo56": -0.07, "Mo63": -0.07}, "work_function_eV": 4.74, "dipole_e_Å": 0.08}, {"state": "the leaving gas", "is": "a molecule of C₂H₆", "lengths_Å": {"H67–C65": 1.09}, "bonded_neighbours_Å": {"C65": "H69 1.09, H67 1.09, H68 1.09, C66 1.52", "C66": "H70 1.09, H71 1.09, H72 1.09, C65 1.52", "H67": "C65 1.09"}, "bader_charges_e": {"C65": 0.06, "C66": 0.06, "H67": -0.02}, "homo_lumo_gap_eV": {"r²SCAN+rVV10": 8.37}}]}, "structures": {"about": "Positions in Å of the reacting groups and the atoms that hold them, with the vacuum along +z. The slab is periodic in its plane, so two bonded atoms may be printed a cell apart. The minima and saddles are r²SCAN+rVV10's.", "the path's start": "Mo51 5.38 -0.02 12.78; Mo52 4.51 2.61 12.58; Mo53 6.35 5.15 12.59; Mo56 7.31 2.57 12.59; Mo63 2.71 0.01 12.63; C65 4.05 0.34 14.61; C66 5.17 -0.44 15.25; H67 5.93 1.71 13.61; H68 4.00 1.36 14.99; H69 3.07 -0.14 14.81; H70 5.67 0.12 16.04; H71 6.08 -0.69 14.56; H72 4.87 -1.42 15.60", "the saddle": "Mo51 5.48 0.01 12.66; Mo52 4.50 2.55 12.66; Mo53 6.34 5.14 12.59; Mo56 7.30 2.59 12.55; Mo63 2.68 -0.01 12.55; C65 4.87 1.24 14.83; C66 5.95 1.39 15.89; H67 5.85 1.59 13.73; H68 4.12 2.05 14.89; H69 4.32 0.30 14.94; H70 6.49 2.33 15.77; H71 6.68 0.58 15.82; H72 5.51 1.36 16.89", "the path's end": "Mo51 5.45 -0.02 12.57; Mo52 4.54 2.57 12.66; Mo53 6.36 5.14 12.58; Mo56 7.28 2.57 12.57; Mo63 2.71 -0.01 12.58; C65 4.61 2.63 15.49; C66 5.44 3.64 16.28; H67 5.26 2.08 14.77; H68 3.78 3.13 14.96; H69 4.16 1.86 16.11; H70 5.85 4.41 15.62; H71 6.27 3.15 16.78; H72 4.83 4.13 17.03"}, "run_times": ["search for the lowest product with the learned potential PET-MAD and D3(BJ), 2 runs (72 atoms): 67 to 188 s each on 16 vCPUs (AMD EPYC, Intel Xeon).", "first guesses at the step's saddles with the learned potential PET-MAD and D3(BJ), 2 runs (72 atoms): 236 to 322 s each on 16 vCPUs (AMD EPYC).", "relaxations with a learned potential, and not DFT, 2 runs (64 to 72 atoms): 5 to 29 s each on one shared H100.", "checks of the proposed structures with the learned potential PET-MAD and D3(BJ), 3 runs (72 atoms): 20 to 58 s each on 8 vCPUs (AMD EPYC, Intel Xeon).", "r²SCAN+rVV10 relaxation in our DFT code, with the learned potential PET-MAD choosing the steps, 9 runs (64 to 72 atoms): 86 to 295 s each on 16 vCPUs (AMD EPYC).", "r²SCAN+rVV10 single point in our DFT code, with a search for lower electronic states, 12 runs (64 to 72 atoms): 442 to 1,126 s each on 16 vCPUs (AMD EPYC, Intel Xeon).", "r²SCAN+rVV10 relaxation of a molecule in our DFT code, with the learned potential PET-MAD choosing the steps, 2 runs (8 atoms): 16 to 23 s each on 8 vCPUs (AMD EPYC).", "r²SCAN+rVV10 single point of a molecule in our DFT code, with a search for lower electronic states, 2 runs (8 atoms): 13 to 24 s each on 8 vCPUs (AMD EPYC).", "search for the step's paths with the learned potential PET-MAD and D3(BJ) (72 atoms): 1,928 s on 16 vCPUs (AMD EPYC).", "searches for saddles and their ends with a learned potential, and not DFT, 3 runs (72 atoms): 1 to 139 s each on one shared H100.", "turning groups about their bonds, with no energies: 2 s on 4 vCPUs (Intel Xeon).", "r²SCAN+rVV10 search for saddles and their ends in our DFT code, with the learned potential PET-MAD choosing the steps (72 atoms): 2,880 s on 16 vCPUs (AMD EPYC).", "rev-vdW-DF2 single point of a molecule in our DFT code, with a search for lower electronic states (8 atoms): 18 s on 8 vCPUs (AMD EPYC).", "RPBE single point of a molecule in our DFT code, with a search for lower electronic states (8 atoms): 12 s on 8 vCPUs (AMD EPYC).", "rev-vdW-DF2 single point in our DFT code, with a search for lower electronic states (72 atoms): 243 s on 16 vCPUs (AMD EPYC).", "RPBE single point in our DFT code, with a search for lower electronic states (72 atoms): 263 s on 16 vCPUs (AMD EPYC).", "rev-vdW-DF2 single points on 3 structures in our DFT code, with a search for lower electronic states (72 atoms): 701 s on 16 vCPUs (AMD EPYC).", "RPBE single points on 3 structures in our DFT code, with a search for lower electronic states (72 atoms): 963 s on 16 vCPUs (AMD EPYC).", "r²SCAN+rVV10 force constants by finite differences in our DFT code, 4 runs (64 to 72 atoms): 763 to 8,949 s each on 16 vCPUs (AMD EPYC, Intel Xeon).", "r²SCAN+rVV10 force constants by finite differences in our DFT code (8 atoms): 267 s on 8 vCPUs (Intel Xeon)."]}